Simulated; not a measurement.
{"formula": "LaZnSbO", "space_group": "P4/nmm", "property": "point defect", "of": {"defect": "Te on Sb's site"}, "method": {"name": "HSE06 supercell at one k-point, with the atoms held where r²SCAN left them after a search in PBEsol, and corrected for its size", "program": "VASP 6.6.1, with our DFT code for the band gap and the permittivities, and pydefect 0.10.1 for the correction"}, "notes": ["Only the nearest neighbours are listed, so longer bonds may be left out.", "A shallow level's depth isn't the hybrid's own, since the model takes its mass and permittivity from the study in r²SCAN.", "The remaining notes are on the crystal's structure and ground state.", "With spin–orbit coupling a gap in r²SCAN is usually too narrow, so it needn't be nearer the real one than the gap without."], "caution": "Some of these results are doubtful; see the notes after them.", "values": {"host_band_gap_eV": 0.58, "stable_charges": [1, 0], "transition_levels": [{"charges": "+1/0", "above_valence_band_eV": 0.58, "below_conduction_band_eV": 0.0, "kind": "shallow donor"}]}, "structure": {"origin_choice": 2, "cell": {"a": 4.228, "c": 9.602}, "sites": [["La", "2c", 0.25, 0.25, 0.3796], ["Zn", "2a", 0.75, 0.25, 0], ["Sb", "2c", 0.25, 0.25, 0.8226], ["O", "2b", 0.75, 0.25, 0.5]], "relaxed_in": "r²SCAN", "starting_structure": "a calculated one from the Materials Project"}, "ground_state": {"method": "r²SCAN", "program": "our DFT code", "energy_above_hull_meV_per_atom": 0, "magnetic_order": "none"}, "notes_on_the_results": {"notes": ["Charges from +1 to −1 were calculated, in a supercell of 48 atoms whose images lie 9.5 Å apart. There, at one mean-value k-point, away from Γ, VASP relaxed twelve defect structures with PBEsol, and then, with r²SCAN, the best at each charge that the defect held. A relaxation stops, often at its first step in the second functional, once it is predicted to gain under 4 meV more in the first or 8 meV in the second, and that gain is counted. One that runs out of steps may have up to 50 meV left. The size correction (after Kumagai and Oba) uses a static permittivity of 24 to 26 by axis, from our DFT code's perturbation theory with r²SCAN. That functional gives this crystal a direct gap of only 0.20 eV, so the permittivity is a rough one, from a coarse k-mesh that avoids the points of high symmetry.", "VASP then ran HSE06 on two of the defect's structures and on the perfect cell, with the atoms held. Those are the states that were stable in r²SCAN or might become so, and the hybrid hasn't tested any other charge. The valence-band top is the perfect cell's highest level, moved by r²SCAN's step from its k-point to the true top, and the gap of 0.6 eV is HSE06's by our DFT code. Spin–orbit coupling is left out, and may narrow that gap by up to a few tenths of an eV.", "As the Fermi level rises through the gap, the defect's charge goes from +1 to 0. (+1/0) is shallow: no deeper state of its electron was found, and a hydrogen-like model with a calculated band mass of 0.19 free-electron masses binds it by under 0.01 eV. No negative state was found to be stable in the gap.", "Counting from the valence-band top, the study from r²SCAN's energies, in the same gap, has (+1/0) shallow, under 0.01 eV from the conduction-band bottom by a hydrogen-like model.", "At a charge of +1, it has 4 Zn at 2.79 to 2.82 Å and 4 La at 3.65 Å, where Sb had 4 Zn at 2.71 Å and 4 La at 3.56 Å.", "In HSE06 some of the charge is in a band at a charge of 0, so that state is left out.", "These further numbers aren't settled. A state at a charge of 0 isn't counted, since some of the charge is in a band. If it is counted, then by HSE06's own states, at +1 and 0, (+1/0) lies 0.67 eV inside the conduction band. The energy of so spread an electron depends on the cell. At its one k-point, the perfect crystal's lowest empty level lies 0.96 eV above the conduction-band bottom, and the electron gains up to 0.13 eV by exchange with itself.", "The remaining notes are on the crystal's structure and ground state.", "In r²SCAN, a gap as narrow as this crystal's is often half the real one, or less."], "on_the_method": {"known_error": "Twenty donors' levels were 0.13 eV from measured ones on average, but the eight deeper than 0.1 eV were 0.3 off and the worst 1.2."}}, "run_times": {"this_property": ["Our DFT code, r²SCAN single point (8 atoms, 64 k-points): 8 s on 4 vCPUs (Intel Xeon).", "Our DFT code, HSE06 single point (8 atoms, 147 k-points): 2.0 min on 16 vCPUs (Intel Xeon).", "Our DFT code, HSE06 single point with band energies, 5 runs (8 atoms, 147 k-points): from 2.5 min (bands at 5 k-points) to 4.9 min (bands at 9 k-points) on 16 vCPUs (Intel Xeon), summing to 19 min.", "Our DFT code, r²SCAN single point with band energies (8 atoms, 147 k-points, bands at 4 k-points): 11 s on 4 vCPUs (Intel Xeon).", "Our DFT code, r²SCAN DFPT permittivity and Born charges with their ground state (8 atoms, 75 k-points): 5.6 min on 4 vCPUs (Intel Xeon).", "Our DFT code, r²SCAN DFPT Γ-point phonons with their ground state (8 atoms, 75 k-points): 6.2 min on 16 vCPUs (Intel Xeon).", "pydefect, finite-size charge corrections, 12 runs: 1 to 3 s each on 4 vCPUs (AMD EPYC), summing to 24 s.", "Its runs, timed or not, include those on the perfect crystal, and the semilocal search for the defect's structures."]}}